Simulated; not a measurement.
{"formula": "Sc2Rh", "space_group": "I4/mcm", "property": "Bader charges", "method": {"name": "r²SCAN, with Bader's analysis of the density", "program": "our DFT code", "known_error": "In our tests on over 100 crystals, our DFT code's and VASP's mean charges of an element differed by 0.01 e in the median, and by about 0.3 e at most, in perchlorates, where our DFT code's match a calculation with all the electrons."}, "notes": ["A Bader charge is not an oxidation state: in a salt it's usually smaller, and in an alloy it also counts how the atoms share the space.", "Our own script averages the atoms' charges, and gives any maximum of the density on a bond between two like atoms of a non-metal or metalloid to those atoms.", "Electrons between the atoms, as in an electride, count as an atom's unless the density has a maximum there."], "caution": "The crystal's structure or ground state is in some doubt; see the notes after the results.", "structure": {"cell": {"a": 6.412, "c": 5.835}, "sites": [["Sc", "8h", 0.1772, 0.6772, 0], ["Rh", "4a", 0, 0, 0.25]], "relaxed_in": "r²SCAN", "starting_structure": "a calculated one from the Alexandria database"}, "values": {"mean_charges_e": {"Sc": 1.24, "Rh": -2.49}, "mean_basin_volumes_Å3": {"Sc": 14.4, "Rh": 31.1}}, "ground_state": {"method": "r²SCAN", "program": "our DFT code", "energy_above_hull_meV_per_atom": 29, "magnetic_order": "ferromagnetic", "kind_of_order_is_decided_in_this_method": false}, "notes_on_the_results": {"notes": ["The remaining notes are on the crystal's structure and ground state.", "The magnetic order is undecided, since the lowest states are too close to rank with confidence. DFT often gives a metal weak moments that the real one lacks, so this one's may not be real."]}, "run_times": {"this_property": ["Our DFT code, r²SCAN single point with Bader charges (6 atoms, 9×9×9 k-mesh, spin-polarised): 53 s on 4 vCPUs (AMD EPYC)."]}}